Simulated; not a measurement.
{"step": "SiH3Cl* → SiH2Cl* + H*", "covered_by": "CO*, 6 in the cell, or 6.2 a nm²", "face": "CsCl-type RuSi(110)", "about": "Part of a network of reactions for the thermal atomic layer deposition of RuSi on itself. The slab was cut from the crystal at rev-vdW-DF2's lattice (a = 2.931 Å), and is 6.3 Å thick, with its lowest 50% of atoms held and Ru and Si outermost. In rev-vdW-DF2 it had the lowest surface energy of 8 endings of 5 low-index faces that aren't polar, each in its smallest cell, at chemical potentials midway between those of the film's equilibria with its two neighbouring solids. In rev-vdW-DF2's tests of this slab with Cl, CO and an adatom, a finer k-mesh than the energies' moved an energy of adsorption by up to 0.03 eV (1.5%), a wider cell (where the site was the same) by 0.02 eV (1.1%), and more held layers by 0.04 eV (2.2%), where the percentages are of those energies' mean size. The film is taken to be this form of the crystal, though it may grow in another, or be amorphous.", "method": "Plane-wave PAW DFT in our DFT code. rev-vdW-DF2 made the structures and vibrations, from starts that learned potentials proposed, and r²SCAN+rVV10, optB88-vdW and RPBE are single points on those structures. optB88-vdW is close kin to rev-vdW-DF2, so their agreement shows little. RPBE has no dispersion, so it binds large fragments too weakly, to the slab and to each other. A star marks what is adsorbed. Energies are electronic, with no zero-point energy unless they say so. PET-MAD ran with D3 dispersion. The slab is Ru32Si32, with its lowest 32 atoms held, in a cell of 0.97 nm² by 22.5 Å, with a dipole correction. Its k-mesh is 2×2 shifted for structures and 3×3 for energies, which are extrapolated from a Gaussian smearing of 0.2 eV. Each energy had a search for lower electronic states. rev-vdW-DF2's also tested for a magnet, and the other methods have spin only where it found one. In a bond or a structure the slab's atoms are marked (s) and the layer's (l), and z is from the slab's highest atom under the layer alone. Atoms count as bonded within 1.22 times the sum of their covalent radii plus 0.1 Å, and hollows of different stacking aren't told apart. Wavenumbers are with the slab held still, so by the reduced mass the stretch of a bond to one of its atoms is too low, by up to about half where that atom is much the lighter. The layer is held still too, so the stretch of a heavy atom's bond to one of its light atoms can be several times too low. The layer's copies are spectators, and whatever the equation names is added to them. Every structure has that same count, which stay whole on the slab but are arranged anew, and its energy is taken against the layer alone, as its own search arranged it, which needn't be the lowest way. What is added can squeeze the spectators into the rest of a small cell, which can cost more than on a wide face at this coverage. Only a metal atom that is added, bare or in a complex, may bond to spectators, and not if one of its ligands is their like. Any other bond to one counts as another species, and so as another step. Whether such a layer would form, or last at a process's temperature, isn't tested here. Each reactant and product is at its lowest found, in a cell of its own with the whole layer. But SiH3Cl* was sought by landing the free molecule, so a lower form may lie behind a barrier. A path may pass through such a form, and the values still count from the given one.", "the_layer_alone_in_rev-vdW-DF2": {"copies_by_their_bonds": {"C to 1 Ru": 6}}, "search": "The learned potential PET-MAD began 18 scans and 40 guesses with the bonds half made, tried tops in 48 further arrangements of the spectators, and refined the lowest. DFT tried 2 of its lowest paths, and a lower one may exist. Moves between sites, of the spectators too, are taken to be faster than the step.", "known_errors": ["Against 15 barriers of small molecules on Ru, Rh, Ir and NiAl, derived from measurements (three are those of functionals that match molecular beams, one of them RPBE), the mean absolute error was 0.41 eV (46% of the mean size) in rev-vdW-DF2, 0.50 (55%) in r²SCAN+rVV10, 0.35 (39%) in optB88-vdW and 0.16 (18%) in RPBE. On average rev-vdW-DF2 put the 7 from the gas 0.56 eV (77%) too low, the 5 splittings on the surface 0.29 eV (31%) too low and the 3 recombinations 0.28 eV (22%) too high. In rev-vdW-DF2, 29 differences between them of over 0.2 eV (0.87 on average) were 58% off, and 86% had the right sign. So rev-vdW-DF2 missed our pass mark (0.2 eV and 25%, with differences under 50% off and 85% right in sign). RPBE met it. Trends between faces are barely tested. No measured case had a halogen, a precursor or a large ligand, or was on Mo or a silicide.", "That check is of clean faces. Among spectators only two values were checked, water's binding among O on Ru and CO's barrier to burning among O on Rh (with 0.44 of a layer, against the measured 0.5), and the mean absolute error was 0.18 eV (20% of the mean size) in rev-vdW-DF2, 0.33 (37%) in r²SCAN+rVV10, 0.18 (21%) in optB88-vdW and 0.27 (30%) in RPBE. These are too few for a pass.", "A lower arrangement may exist. A fragment that is no step's reactant has seldom had such a start.", "Of 161 random states and tops on covered faces, a search twice as long from another seed found one lower by over 0.1 eV for 29 (18%), by 1.12 eV at most, and only a higher one for 25. It found one for 1 of the 2 that had none.", "In 14 random cases with no spin in the narrower cells, VASP's r²SCAN+rVV10 gave the saddles' heights over their two ends within 0.008 eV of this program's on average (1.0% of their mean size), and 0.04 eV at worst."], "outcome": "The top is a saddle that was converged on DFT's forces, with a negative curvature along its mode. DFT relaxations from its two sides gave the structures before and after it. Those could stop at 0.05 eV/Å, so either may be a shelf and no true minimum.", "top_above_the_reactants_eV": {"covered": {"rev-vdW-DF2": 0.65, "r²SCAN+rVV10": 0.67, "optB88-vdW": 0.64, "RPBE": 0.67, "range": "0.03 eV, 5% of their mean size (0.03 eV without RPBE)"}, "clean": {"rev-vdW-DF2": 0.33, "r²SCAN+rVV10": 0.42, "optB88-vdW": 0.33, "RPBE": 0.38}}, "top_above_the_free_molecule_eV": {"covered": {"rev-vdW-DF2": -0.41, "r²SCAN+rVV10": -0.6, "optB88-vdW": -0.26, "RPBE": 0.79, "range": "1.39 eV, 270% of their mean size (0.34 eV without RPBE)", "signs": "differ, but only by RPBE's"}, "clean": {"rev-vdW-DF2": -1.35, "r²SCAN+rVV10": -1.47, "optB88-vdW": -1.16, "RPBE": -0.55}}, "top_above_the_products_eV": {"covered": {"rev-vdW-DF2": 0.95, "r²SCAN+rVV10": 1.07, "optB88-vdW": 0.95, "RPBE": 0.93, "range": "0.14 eV, 14% of their mean size (0.12 eV without RPBE)"}, "clean": {"rev-vdW-DF2": 0.34, "r²SCAN+rVV10": 0.39, "optB88-vdW": 0.37, "RPBE": 0.37}}, "reaction_energy_eV": {"covered": {"rev-vdW-DF2": -0.3, "r²SCAN+rVV10": -0.4, "optB88-vdW": -0.31, "RPBE": -0.26, "range": "0.14 eV, 44% of their mean size (0.10 eV without RPBE)", "signs": "agree"}, "clean": {"rev-vdW-DF2": -0.01, "r²SCAN+rVV10": 0.03, "optB88-vdW": -0.04, "RPBE": 0.01}}, "rise_of_the_top_from_the_clean_face_eV": {"rev-vdW-DF2": 0.95, "r²SCAN+rVV10": 0.87, "optB88-vdW": 0.91, "RPBE": 1.33, "range": "0.46 eV, 45% of their mean size (0.08 eV without RPBE)", "signs": "agree"}, "entrance": "PET-MAD pressed the molecule through the layer onto the slab and lifted it off in several ways, and DFT relaxed only the highest point of the lowest one or two, with the height of its centre held and springs that keep its bonds from stretching far, which can raise it. A point whose layer then moved by over 0.8 Å is passed over, so the easiest way in may be lower. It lay 4.4 Å from the slab, and at -0.18 eV against the free molecule in rev-vdW-DF2. So no clear barrier over the gas was seen, but the potential may hide one further in. The layer moved by up to 0.5 Å in that relaxation, so a point further in may lie higher.", "rates": {"about": "By transition-state theory, at kT/h over the highest in free energy of the top and the two sides, with no tunnelling, diffusion or count of equivalent paths. Where two fragments meet, a constant is per site, and is to be multiplied by both coverages. The adsorbate's atoms vibrate harmonically on a rigid slab, with imaginary modes and those under 50 cm⁻¹ raised to that, which understates the entropy of what is loosely bound. They leave out the layer's own vibrations and the entropy of its arrangements.", "°C": [200, 300, 400], "forward": {"rev-vdW-DF2_zero_point_change_to_the_top_eV": -0.05, "rev-vdW-DF2_prefactor_over_the_top_at_300_°C_per_s": "9.2e+12", "log10_rate_constant_per_s": {"rev-vdW-DF2": [6.5, 7.6, 8.5], "r²SCAN+rVV10": [6.3, 7.5, 8.3], "optB88-vdW": [6.6, 7.7, 8.5], "RPBE": [6.3, 7.5, 8.3], "range": [0.3, 0.2, 0.2], "range_without_RPBE": [0.3, 0.2, 0.2]}}, "backward": {"rev-vdW-DF2_zero_point_change_to_the_top_eV": -0.02, "rev-vdW-DF2_prefactor_over_the_top_at_300_°C_per_s": "5.4e+12", "log10_rate_constant_per_s": {"rev-vdW-DF2": [2.8, 4.5, 5.7], "r²SCAN+rVV10": [1.5, 3.5, 4.8], "optB88-vdW": [2.8, 4.5, 5.8], "RPBE": [3.0, 4.7, 5.9], "range": [1.5, 1.2, 1.1], "range_without_RPBE": [1.3, 1.0, 1.0]}}, "from_the_gas": {"about": "Of an ideal gas that is trapped at every collision, and then either leaves or takes this step, on 15 sites a nm². It assumes a free way to where the path begins, which may be a ready hole in the layer, so the real chance may be orders of magnitude lower.", "collisions_per_site_and_s_at_10_Pa": [9900.0, 9000.0, 8300.0], "log10_chance_per_collision_if_the_way_in_is_free": {"rev-vdW-DF2": [-0.1, -0.4, -0.7], "r²SCAN+rVV10": [0.0, 0.0, -0.1], "optB88-vdW": [-1.1, -1.5, -1.7], "RPBE": [-12.1, -10.6, -9.5], "range": [12.1, 10.6, 9.4], "range_without_RPBE": [1.1, 1.5, 1.6]}}}, "in_rev-vdW-DF2": {"apart": {"SiH3Cl*": "Si to 2 Ru and 1 Si; H to 1 Ru (×2)", "H*": "H to 1 Ru", "SiH2Cl*": "Si to 2 Ru and 1 Si; H to 1 Ru"}, "along_the_path": {"before": {"eV_against_the_top_on_the_structures_mesh": -0.59, "parting_Si1–H4_Å": 1.75, "bonded": "Si to 2 Ru and 1 Si; H to 1 Ru (×2)"}, "top": {"eV_against_the_top_on_the_structures_mesh": 0.0, "parting_Si1–H4_Å": 3.25, "bonded": "Si to 2 Ru and 1 Si; H to 1 Ru; H to 1 Ru and 1 Si"}, "after": {"eV_against_the_top_on_the_structures_mesh": -0.21, "parting_Si1–H4_Å": 4.48, "bonded": "Si to 2 Ru and 1 Si; H to 1 Ru (×2)"}}, "at_the_top": {"bonds_to_the_slab_Å": {"Si1–Ru(s)": [2.38, 2.63], "Si1–Si(s)": [2.9], "H2–Ru(s)": [1.77], "H4–Si(s)": [1.72], "H4–Ru(s)": [1.73]}, "own_bonds_Å": {"Si1–H2": 1.66, "Si1–H3": 1.5, "Si1–Cl5": 2.09}, "bader_charge_e": -0.31, "bader_charges_e": {"Si1": 1.9, "H2": -0.49, "H3": -0.62, "H4": -0.37, "Cl5": -0.73}, "work_function_eV": {"the_layer_alone": 5.67, "with_it": 5.58}, "wavenumbers_cm-1": "406i 55 75 135 197 288 431 496 628 792 1048 1305 1446 1460 2114", "to_the_nearest_spectators_Å": ["H4–C(l) 2.19", "H2–C(l) 2.78", "Cl5–C(l) 3.50"], "structure_Å": "Si1 0.00 0.00 1.91; H2 0.98 1.32 1.65; H3 -0.98 0.68 2.81; H4 -2.43 -1.95 0.99; Cl5 1.21 -1.04 3.26; Si(s) -1.63 1.23 -0.15; Ru(s) 1.04 1.33 -0.12; Ru(s) -0.58 -1.00 -0.17; Si(s) -3.31 -1.07 -0.20; Ru(s) -2.31 -3.44 0.13; C(l) -1.94 -3.87 1.93; C(l) 2.61 3.57 1.89; C(l) 2.85 -3.79 1.85"}}, "notes": ["In RPBE the reactant lies above the free molecule at this structure, so barriers and rates from that state mean little there."], "doubts": ["Some of these results are doubtful; see the notes after them."], "notes_on_the_results": {"doubts": ["On PET-MAD 11 of 56 starts of SiH3Cl* broke up, so it may split where it reaches the slab, as most of those starts put it in a ready hole in the layer. Its state is only the lowest that stayed whole.", "In rev-vdW-DF2 1 of 2 starts of SiH3Cl* on the clean face didn't stay as they were. The lowest of those became SiH2Cl* + H*, 0.56 eV above the given state, which may be short-lived.", "On PET-MAD 25 of 40 starts of SiH3Cl* on the clean face broke up, so it may split as it lands. Its state is only the lowest that stayed whole."]}, "run_times": ["a search for a fragment's layers with the learned potential PET-MAD (92 atoms): 1,372 s on 16 vCPUs (AMD EPYC).", "anneals by molecular dynamics, and relaxations with a learned potential, and not DFT (76 atoms): 104 s on one shared H100.", "relaxations with a learned potential, and not DFT (76 atoms): 1 s on one shared H100.", "rev-vdW-DF2 relaxation of a slab in our DFT code, 5 runs (76 atoms): 76 to 146 s each on 16 vCPUs (AMD EPYC, Intel Xeon).", "rev-vdW-DF2 single point on a slab in our DFT code, with a search for lower electronic states, 3 runs (76 to 81 atoms): 23 to 246 s each on 16 vCPUs (AMD EPYC, Intel Xeon).", "a search for a fragment's poses with the learned potential PET-MAD (69 atoms): 256 s on 16 vCPUs (AMD EPYC).", "a search for a step's saddles with the learned potential PET-MAD, 2 runs (69 to 81 atoms): 638 to 1,254 s each on 16 vCPUs (AMD EPYC).", "a search for a fragment's poses among spectators with the learned potential PET-MAD (81 atoms): 448 s on 16 vCPUs (AMD EPYC).", "rev-vdW-DF2 search for a saddle and its ends in our DFT code, with the learned potential PET-MAD choosing the steps (81 atoms): 759 s on 16 vCPUs (Intel Xeon).", "r²SCAN+rVV10 single point on a slab in our DFT code, with a search for lower electronic states, 2 runs (76 to 81 atoms): 89 to 113 s each on 16 vCPUs (AMD EPYC).", "optB88-vdW single point on a slab in our DFT code, with a search for lower electronic states, 2 runs (76 to 81 atoms): 42 to 60 s each on 16 vCPUs (AMD EPYC, Intel Xeon).", "RPBE single point on a slab in our DFT code, with a search for lower electronic states, 2 runs (76 to 81 atoms): 30 to 119 s each on 16 vCPUs (AMD EPYC, Intel Xeon).", "rev-vdW-DF2 force constants of an adsorbate by finite differences in our DFT code (81 atoms): 342 s on 16 vCPUs (Intel Xeon)."]}